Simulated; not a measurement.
{"title": "On bare bixbyite In₂O₃(111), NbF₅ converts the oxide: one In atom leaves with F ligands, and the rest of the reagent stays", "sort": "conversion", "process": "A model of a step in thermal atomic layer etching. Materials and reagents are varied systematically, so this pair needn't be a known or workable etch.", "surface": "bare bixbyite In₂O₃(111). The reacting atom is one of the top In atoms, chosen for its low coordination. It starts with 5 O as neighbours.", "notation": "Each energy is that of its equation's right side less the left, so it's negative where energy is released. What isn't in square brackets is a gas.", "series": [{"series": "On oxides, NbF₅ converts the oxide: a metal atom leaves with F ligands, and the rest of the reagent stays", "what_changes": "the surface", "here": "bare bixbyite In₂O₃(111)"}, {"series": "On the (111) face of a bixbyite oxide, NbF₅ converts the oxide: a metal atom leaves with F ligands, and the rest of the reagent stays", "what_changes": "the compound", "here": "In₂O₃"}, {"series": "On bare bixbyite In₂O₃(111), a reagent converts the oxide: one In atom leaves with F ligands, and the rest of the reagent stays", "what_changes": "the reagent", "here": "NbF₅"}], "method": {"slab": "The slab was cut from the bulk crystal, with 3 trilayers, of which the lowest is held. Its back is bare and relaxed. For this record DFT relaxed all but the 40 held atoms of the slab's 120 (In₄₈O₇₂), in a periodic cell of 14.32 by 14.32 Å at 120° (1.78 nm²) that is 27.5 Å high.", "dft": "Plane-wave PAW DFT in our DFT code, with a cutoff of 570 eV (around which the plane waves fade out), the Γ point alone, Gaussian smearing of 0.02 eV and a dipole correction. Each gas is one molecule in a box, at the same cutoff. Structures were converged on r²SCAN+rVV10's own forces, to 0.03 eV/Å unless a doubt says otherwise, by our optimiser, in which a learned potential only chooses the next point. Each energy is then a single point with a search for lower electronic states, magnetic ones included. The values in HSE06-D3(BJ), rev-vdW-DF2, RPBE and ωB97M-V are such single points on r²SCAN+rVV10's structures, and not those methods' own minima or saddles. RPBE has no dispersion term, so can put a state that dispersion binds, as it does a large adsorbed molecule, far too high.", "search": "Each changed surface was searched with the potential PET-MAD-S 1.6, learned from r²SCAN without spin, with D3(BJ) added, in 432 relaxations from random starts, short hot dynamics, ligands placed anew and hops of anions. Only forms in which every ligand is whole and bonded to some metal atom or the new centre, and no other metal atom has moved by over 1.6 Å, were counted. Those counts include a deeper search, from new starts and with more moves of anions, for the surface with 1 Nb in place of its In atom, and 2 F adsorbed. Molecules' shapes and spins were searched with the learned potential OrbMol-v2. DFT relaxed the lowest one or few of each, and its own lowest is given. A lower form may exist."}, "known_errors": ["This sort of step hasn't been checked against measurements on surfaces.", "A search with twice the effort and another seed led DFT to a form of one of the changed surfaces over 0.1 eV lower in 11 of 46 repeated cases (by up to 1.33 eV). Those repeats were made without any deeper search. On halides, slabs with 1.5 to 2.1 times the atoms changed 12 cases' energies by 0.076 eV on average (2.1% of their mean size), and by at most 0.22. VASP, on the same structures and where it found the same total moments, changed 26 cases' energies by 0.035 eV on average (1.3% of their mean size), and by at most 0.18. A finer k-mesh changed 24 cases' energies by 0.007 eV on average (0.2% of their mean size), and by at most 0.08.", "With two or more ligands on the atom, one search alone can miss a far lower form. ", "Molecules and crystals passed our check of the changes between like cases, against measured or tabulated enthalpies, which include the vibrations that these energies lack. r²SCAN+rVV10's mean errors, with their shares of the enthalpies' mean size, were 0.17 eV (5%) for 19 sublimations of halides, 0.10 eV (9%) for 13 gaseous dimers and adducts, 0.31 eV (33%) for 9 gas reactions that each exchange two to four F for Cl (half of it from InF₃ alone) and 0.33 eV (35%) for 4 reactions that form gaseous acetylacetonates. In the first two groups its values mostly lie above the enthalpies. On r²SCAN+rVV10's structures the four shares were 4, 8, 50 and 52% in HSE06-D3(BJ); 11, 10, 39 and 46% in rev-vdW-DF2; 43, 42, 41 and 53% in RPBE; 4, 5, 35 and 24% in ωB97M-V.", "Energies are electronic ones, extrapolated to no smearing, with no zero-point, thermal or entropy terms and no spin–orbit coupling. They hold for this slab and coverage, and the slab's size wasn't varied for this case.", "These are differences between minima. No barrier was calculated, nor any decomposition of the ligands, and each gas is the one written molecule, though some would condense or form larger ones.", "A conversion counts from the free reagent and the bare surface, so it includes the binding of all that stays. The merely adsorbed reagent may lie far lower, so a negative value doesn't show that the oxide is etched."], "values": [{"quantity": "energy of the conversion", "definition": "[the starting surface] + NbF₅ → [the surface with 1 Nb in place of its In atom, and 2 F adsorbed] + InF₃", "eV": {"r²SCAN+rVV10": 0.38, "HSE06-D3(BJ)": 0.27, "rev-vdW-DF2": 0.44, "RPBE": 0.46, "ωB97M-V": 0.17}, "agreement": "The 4 methods with dispersion agree on the sign, and span 0.27 eV, or 71% of r²SCAN+rVV10's value. RPBE, without dispersion, has the same sign as r²SCAN+rVV10."}], "states": {"about": "All of these are r²SCAN+rVV10's, unless a key names another method. An atom's number is its place in the cell, and a bonded neighbour is any atom within about 1.3 times the sum of the covalent radii. A slab's gap and edges are those of the whole thin slab at its k-points, surface states and underside included, so they aren't the material's own. Where a molecule has no bound empty level, its LUMO is a state of its box. The dipole is the whole cell's, and is positive where its positive end is on top. Numbers differ from state to state. Positions are those of the reacting atom, its ligands and their bonded neighbours, or of the atoms around a vacancy, with the vacuum along +z.", "each": [{"state": "the starting surface", "formula": "In₄₈O₇₂", "bonded_neighbours_Å": {"In107": "O116 2.10, O78 2.13, O109 2.13, O110 2.15, O89 2.30"}, "bonds_that_tie_it_to_the_surface_Å": {"In107": [2.1, 2.13, 2.13, 2.15, 2.3]}, "bader_charges_e": {"In107": 1.91}, "gap_eV": {"r²SCAN+rVV10": 1.42, "HSE06-D3(BJ)": 2.39}, "band_edges_from_the_vacuum_eV": {"r²SCAN+rVV10": {"highest_filled": -6.51, "lowest_empty": -5.09}, "HSE06-D3(BJ)": {"highest_filled": -7.19, "lowest_empty": -4.8}}, "dipole_e_Å": 0.0, "positions_Å": "O78 5.51 3.12 10.99; O89 3.23 4.23 12.35; In107 5.17 3.21 13.09; O109 6.97 2.15 13.48; O110 5.53 5.29 13.48; O116 3.66 1.83 13.58"}, {"state": "NbF₅", "formula": "NbF₅", "bonded_neighbours_Å": {"Nb1": "F4 1.84, F6 1.84, F5 1.84, F3 1.87, F2 1.87"}, "bader_charges_e": {"Nb1": 3.08, "F6": -0.6}}, {"state": "the surface with 1 Nb in place of its In atom, and 2 F adsorbed", "formula": "In₄₇NbO₇₂F₂", "other_starts_relaxed_by_dft_lie_higher_by_eV": [0.17, 0.24, 0.25], "bonded_neighbours_Å": {"Nb120": "O115 1.86, O78 1.91, O108 1.91, O109 1.93, O89 2.26"}, "bonds_that_tie_it_to_the_surface_Å": {"Nb120": [1.86, 1.91, 1.91, 1.93, 2.26]}, "ligands'_bonds_to_metal_atoms_Å": ["F: F121–In102 2.19, F121–In105 2.25", "F: F122–In99 2.16, F122–In103 2.36"], "bader_charges_e": {"Nb120": 2.76, "F121": -0.78, "F122": -0.78, "sum over the ligands": -1.56}, "gap_eV": {"r²SCAN+rVV10": 1.31, "HSE06-D3(BJ)": 2.29}, "band_edges_from_the_vacuum_eV": {"r²SCAN+rVV10": {"highest_filled": -6.71, "lowest_empty": -5.39}, "HSE06-D3(BJ)": {"highest_filled": -7.42, "lowest_empty": -5.13}}, "dipole_e_Å": -0.38, "positions_Å": "O78 5.64 3.02 11.09; O89 3.41 4.04 12.12; In99 7.34 -0.09 12.96; In102 3.45 6.07 12.93; In103 10.93 0.13 13.19; In105 1.81 2.94 13.11; O108 6.95 2.29 13.43; O109 5.54 5.01 13.43; O115 4.01 1.98 13.57; Nb120 5.32 3.16 12.96; F121 2.29 4.80 14.28; F122 8.96 -0.47 14.34"}, {"state": "InF₃", "formula": "InF₃", "bonded_neighbours_Å": {"In1": "F4 1.92, F3 1.92, F2 1.92"}, "bader_charges_e": {"In1": 2.05, "F2": -0.68, "F3": -0.68, "F4": -0.68}, "homo_lumo_gap_eV": {"r²SCAN+rVV10": 5.51, "HSE06-D3(BJ)": 6.92}, "positions_Å": "In1 8.19 8.15 8.05; F2 9.16 8.44 6.41; F3 6.85 6.77 8.14; F4 8.56 9.23 9.59"}]}, "run_times": ["r²SCAN+rVV10 relaxation in our DFT code, with the learned potential PET-MAD choosing the steps, 5 runs (120 to 122 atoms): 43 to 78 s each on 16 vCPUs (AMD EPYC).", "r²SCAN+rVV10 single point in our DFT code, with a search for lower electronic states, 5 runs (120 to 122 atoms): 70 to 167 s each on 16 vCPUs (AMD EPYC).", "search for low forms with the learned potential PET-MAD and D3(BJ), 2 runs (122 atoms): 1,284 to 1,758 s each on 16 vCPUs (AMD EPYC).", "search for low forms with the learned potential PET-MAD and D3(BJ), 3 runs (120 to 122 atoms): 1,525 to 2,192 s each on 32 vCPUs (AMD EPYC).", "rev-vdW-DF2 single point in our DFT code, with a search for lower electronic states, 2 runs (120 to 122 atoms): 56 to 65 s each on 16 vCPUs (AMD EPYC).", "RPBE single point in our DFT code, with a search for lower electronic states, 2 runs (120 to 122 atoms): 35 to 69 s each on 16 vCPUs (AMD EPYC, Intel Xeon).", "HSE06-D3(BJ) single point in our DFT code, with a search for lower electronic states (120 atoms): 15 s on one H100.", "ωB97M-V single point in our DFT code, with a search for lower electronic states (120 atoms): 31 s on one H200.", "search for a molecule's low forms with the learned potential OrbMol-v2, 2 runs (4 to 6 atoms): 16 to 20 s each on 8 vCPUs (AMD EPYC).", "r²SCAN+rVV10 relaxation of a molecule in our DFT code, with the learned potential OrbMol-v2 choosing the steps, 2 runs (4 to 6 atoms): 16 to 20 s each on 16 vCPUs (AMD EPYC).", "r²SCAN+rVV10 single point of a molecule in our DFT code, with a search for lower electronic states, 2 runs (4 to 6 atoms): 34 to 39 s each on 8 vCPUs (AMD EPYC).", "rev-vdW-DF2 single point of a molecule in our DFT code, with a search for lower electronic states, 2 runs (4 to 6 atoms): 20 to 21 s each on 8 vCPUs (AMD EPYC).", "RPBE single point of a molecule in our DFT code, with a search for lower electronic states, 2 runs (4 to 6 atoms): 11 s each on 8 vCPUs (AMD EPYC).", "HSE06-D3(BJ) single point of a molecule in our DFT code, with a search for lower electronic states (6 atoms): 12 s on one H200.", "ωB97M-V single point of a molecule in our DFT code, with a search for lower electronic states (6 atoms): 12 s on one H200.", "HSE06-D3(BJ) single point in our DFT code, with a search for lower electronic states (122 atoms): 368 s on 16 vCPUs (AMD EPYC).", "ωB97M-V single point in our DFT code, with a search for lower electronic states (122 atoms): 1,067 s on 16 vCPUs (AMD EPYC).", "HSE06-D3(BJ) single point of a molecule in our DFT code, with a search for lower electronic states (4 atoms): 23 s on 8 vCPUs (AMD EPYC).", "ωB97M-V single point of a molecule in our DFT code, with a search for lower electronic states (4 atoms): 58 s on 8 vCPUs (AMD EPYC)."]}